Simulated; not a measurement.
{"formula": "BaY2S4", "space_group": "Pnma", "property": "Seebeck coefficient against doping and temperature", "of": {"carriers": "holes"}, "method": {"name": "Boltzmann equation at a constant relaxation time, on r²SCAN's bands with spin–orbit coupling and without rVV10", "program": "The DFT code and BoltzTraP2 26.3.1", "known_error": "In our only tests with gaps over 1 eV in r²SCAN, on three oxides and TiCoSb, whose gaps reach 2.2 eV, it fell short of all 14 measured coefficients, typically by a third. Our checks add no k-points between the lines that a note describes, so a value can occasionally be off by several times what they show, above all where many bands cross near an edge, as in a supercell."}, "notes": ["Each mass is that of one parabolic band with as many holes and the same conductivity or Seebeck coefficient.", "The values without an axis are for grains of all orientations side by side.", "While one sign of carrier conducts, the coefficient depends on how the relaxation time changes with energy, and not on its length. The second set of values has scattering in proportion to the density of states, which in doped crystals missed measurements by more, nearly always falling short, and sometimes had the wrong sign.", "The highest power factor is sought among the dopings of 10¹⁷ to 10²¹ per cm³ that give the coefficient the carriers' own sign, and leave the Fermi level within 0.5 eV of the gap.", "Doping only moves the Fermi level in the static crystal's bands, which is crude at 10²¹ per cm³. Phonon drag and polarons are left out, and whether the crystal can be so doped or so heated isn't calculated.", "The remaining notes are on the crystal's structure and ground state.", "The gap in r²SCAN+rVV10 is typically 20 to 30% too narrow, by our tests."], "structure": {"cell": {"a": 12.217, "b": 4.031, "c": 14.492}, "sites": [["Ba", "4c", 0.2424, 0.25, 0.1618], ["Y", "4c", 0.0678, 0.25, 0.3916], ["Y", "4c", 0.0788, 0.25, 0.8984], ["S", "4c", 0.0818, 0.25, 0.5774], ["S", "4c", 0.2925, 0.25, 0.8358], ["S", "4c", 0.3748, 0.25, 0.5234], ["S", "4c", 0.478, 0.25, 0.283]], "relaxed_in": "r²SCAN+rVV10", "starting_structure": "a calculated one from the Materials Project"}, "values": {"net_doping_per_cm3": [1e+18, 1e+19, 1e+20, 1e+21], "seebeck_coefficient_microvolt_per_K": {"300 K": [514, 318, 139, 45], "600 K": [618, 420, 232, 93], "900 K": [686, 488, 295, 131]}, "seebeck_coefficient_with_scattering_by_density_of_states_microvolt_per_K": {"300 K": [466, 270, 90, -2], "600 K": [548, 350, 158, 19], "900 K": [605, 407, 213, 51]}, "seebeck_coefficient_by_axis_microvolt_per_K": {"a": {"300 K": [503, 307, 124, 14], "600 K": [585, 387, 195, 36], "900 K": [636, 438, 242, 65]}, "b": {"300 K": [556, 359, 178, 78], "600 K": [682, 484, 294, 140], "900 K": [751, 553, 358, 178]}, "c": {"300 K": [521, 325, 151, 44], "600 K": [639, 442, 254, 99], "900 K": [703, 505, 311, null]}}, "conductivity_over_relaxation_time_1e18_per_ohm_m_s": {"300 K": [0.028, 0.28, 2.5, 15], "600 K": [0.022, 0.21, 2.0, 14], "900 K": [0.017, 0.17, 1.6, 12]}, "conductivity_over_relaxation_time_by_axis_1e18_per_ohm_m_s": {"a": {"300 K": [0.056, 0.55, 4.8, 17], "600 K": [0.037, 0.36, 3.3, 14], "900 K": [0.023, 0.23, 2.1, 11]}, "b": {"300 K": [0.012, 0.12, 1.3, 16], "600 K": [0.014, 0.14, 1.4, 16], "900 K": [0.015, 0.15, 1.5, 15]}, "c": {"300 K": [0.016, 0.16, 1.5, 13], "600 K": [0.014, 0.14, 1.4, 11], "900 K": [0.012, 0.12, 1.2, null]}}, "fermi_level_below_the_valence_band_top_eV": {"300 K": [-0.09, -0.03, 0.05, 0.21], "600 K": [-0.25, -0.13, 0.0, 0.19], "900 K": [-0.44, -0.26, -0.07, 0.16]}, "conductivity_mass_in_electron_masses": {"300 K": [1.0, 1.0, 1.1, 1.9], "600 K": [1.3, 1.3, 1.4, 2.1], "900 K": [1.7, 1.7, 1.8, 2.3]}, "seebeck_mass_in_electron_masses": {"300 K": [1.2, 1.2, 1.2, 1.5], "600 K": [1.3, 1.3, 1.4, 1.7], "900 K": [1.5, 1.5, 1.5, 1.7]}, "highest_power_factor_over_relaxation_time_1e10_W_per_m_K2_s": {"300 K": 4.9, "600 K": 13, "900 K": 21}, "doping_at_that_power_factor_per_cm3": {"300 K": 9e+19, "600 K": 4e+20, "900 K": 7e+20}, "seebeck_coefficient_at_that_power_factor_microvolt_per_K": {"300 K": 147, "600 K": 139, "900 K": 154}, "gap_of_these_bands_eV": 2.12}, "ground_state": {"method": "r²SCAN+rVV10", "program": "dft", "energy_above_hull_meV_per_atom": 0, "magnetic_order": "none"}, "notes_on_the_results": {"notes": ["The bands have a gap of 2.12 eV, against a gap of 2.13 eV without spin–orbit coupling.", "The sums count the calculated bands' states within 1.2 eV of the band edges, with BoltzTraP2's limit on the Fermi function's argument (fd._FD_XMAX) set to 60. For the second set, our script finds the mean squared velocity at each energy in bins of 0.005 meV, on up to eight randomly shifted k-meshes.", "BoltzTraP2 interpolated the bands from 175 k-points that symmetry leaves distinct, and misses further points near the edges by about 3 meV. The crystal's lattice planes lie up to 14.5 Å apart, so each k-point near a band edge was put on a line of 12 across the zone, at right angles to those planes. As a check, the sums were repeated with lines of half as many, and with a Fourier series that is smoother from one line to the next, each time with other random shifts. That changes the given tables of Seebeck coefficients and conductivities by 5% or less, with a coefficient's size taken as at least 86 μV/K and at most 500. Any that it changes by over 5%, or doesn't give, is null, as is an axis's coefficient wherever its conductivity is. So is any mass or power factor that rests on one, or itself changes by over 10%, or whose best doping isn't settled."]}, "run_times": {"this_property": ["r²SCAN single point (28 atoms, 12 k-points): 11 s on 4 vCPUs (AMD EPYC).", "r²SCAN single point (28 atoms, 81 k-points): 13 s on 16 vCPUs (AMD EPYC).", "r²SCAN single point with band energies (28 atoms, 12 k-points, bands at 45 k-points): 17 s on 16 vCPUs (AMD EPYC).", "r²SCAN single point with band energies (28 atoms, 12 k-points, bands at 4 k-points): 12 s on 4 vCPUs (AMD EPYC).", "r²SCAN+SOC single point with band energies, 3 runs (28 atoms, 12 k-points): from 42 s (bands at 20 k-points) to 96 s (bands at 66 k-points) on 16 vCPUs (AMD EPYC), summing to 3.5 min.", "r²SCAN+SOC single point with band energies (28 atoms, 12 k-points, bands at 77 k-points): 5.1 min on 16 vCPUs (Intel Xeon).", "BoltzTraP2, band interpolation and Boltzmann transport, 3 runs (28 atoms, 28 bands): from 13 s to 18 s (both of those: 175 irreducible k-points) on 4 vCPUs (AMD EPYC), summing to 44 s.", "Together these used 2.5 vCPU-hours."]}}